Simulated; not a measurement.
{"formula": "TiNiSn", "space_group": "F-43m", "property": "the elastic constants, and the bulk, shear and Young's moduli, in a hybrid", "method": {"name": "small strains in a hybrid, starting from the crystal as relaxed in PBE0", "program": "dft", "run_in": "PBE0", "as_run": ["The DFT code strained the relaxed crystal in PBE0. Its stresses are corrected for a coarse k-mesh by runs of r²SCAN."], "in_general": "The crystal is strained slightly along each independent direction, in the hybrid that relaxed it and its own magnetic order. Each cell's atoms are relaxed on a coarse k-mesh, and r²SCAN's change of stress on a fine one corrects for that, except in a magnetic or correlated insulator, or where a strain nearly closes r²SCAN's gap. The moduli are Hill's means at 0 K. The DFT code relaxes the crystal and each strained cell's atoms, and gives the stresses. Our own scripts combine them and fit the constants."}, "notes": ["The DFT code strained the relaxed crystal in PBE0. Its stresses are corrected for a coarse k-mesh by runs of r²SCAN."], "values": {"bulk_modulus_in_GPa": 143, "shear_modulus_in_GPa": 78, "Young's_modulus_in_GPa": 199}, "structure": {"cell": {"a": 5.881}, "sites": [["Ti", "4a", 0, 0, 0], ["Ni", "4c", 0.25, 0.25, 0.25], ["Sn", "4b", 0.5, 0.5, 0.5]], "relaxed_in": "PBE0", "starting_structure": "a calculated one from the Materials Project"}, "notes_on_the_results": {"notes": ["Elastic constants in GPa (atoms relaxed under strains of about 1%): C₁₁ = 252, C₁₂ = 88.9, C₄₄ = 76.4.", "A polycrystal, by Hill's mean: bulk modulus 143 GPa, shear modulus 78.4 GPa, Young's modulus 199 GPa, Poisson's ratio 0.27.", "Held at the hybrid's lattice and not its own, and with its atoms relaxed, r²SCAN gives a bulk modulus of 145 GPa and a shear modulus of 78.8 GPa."]}, "run_times": {"this_calculation": ["r²SCAN relaxation in a fixed cell for the elastic constants, 3 runs (3 atoms, 1,024 k-points): from 5 s (1 step) to 39 s (5 steps) on 4 vCPUs (AMD EPYC), summing to 82 s.", "PBE0 relaxation in a fixed cell for the elastic constants, 2 runs (3 atoms, 6×6×6 k-mesh, 2 steps): 25 to 28 s each on 16 vCPUs (AMD EPYC).", "r²SCAN single point for the elastic constants, 4 runs (3 atoms): from 3 s (6×6×6 k-mesh) to 15 s (1,024 k-points) on 4 vCPUs, summing to 31 s.", "Together these used 22 vCPU-minutes."]}}